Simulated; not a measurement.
{"formula": "Ca6GaSi2", "space_group": "Immm", "property": "electric field gradients and quadrupole couplings", "method": {"name": "r²SCAN", "program": "dft", "known_error": "In our tests on 74 crystals, none a known magnet or with a U, 83 quadrupole couplings lay typically 10% from the measured ones, but small ones can be far off, and in four salts with nearly degenerate d orbitals Fe's Mössbauer splittings were mostly 1.6 to 3 times too large."}, "notes": ["The gradients are for atoms at rest. Vzz is the tensor's principal value of largest size. A coupling is the size of eQVzz/h, for the isotope's tabulated quadrupole moment Q (Stone, IAEA, INDC(NDS)-0833, 2021). A site's number counts its element's sites in the structure's order.", "The gradients are those of the magnetic state, whose order, uneven filling of the orbitals or slight distortion can give a site a gradient or an asymmetry that the structure's symmetry forbids. Where it makes a site's atoms differ, the largest is given. An NQR line leaves out the hyperfine field of that order, which would split it."], "caution": "Some of these results are doubtful; see the notes after them.", "values": {"sites": {"Ca1": {"Vzz_1e21_V_per_m2": 3.29, "asymmetry": 0.84, "isotope": "43Ca", "quadrupole_coupling_size_MHz": 3.25, "highest_NQR_line_MHz": 0.643}, "Ca2": {"Vzz_1e21_V_per_m2": 0.78, "asymmetry": 0.43, "isotope": "43Ca", "quadrupole_coupling_size_MHz": 0.769, "highest_NQR_line_MHz": 0.162}, "Ca3": {"Vzz_1e21_V_per_m2": -3.23, "asymmetry": 0.03, "isotope": "43Ca", "quadrupole_coupling_size_MHz": 3.18, "highest_NQR_line_MHz": 0.682}, "Ga1": {"Vzz_1e21_V_per_m2": 8.01, "asymmetry": 0.38, "Vzz_axis": "along b (towards a neighbouring Si)", "isotope": "69Ga", "quadrupole_coupling_size_MHz": 33.1, "highest_NQR_line_MHz": 16.9}, "Ga2": {"Vzz_1e21_V_per_m2": -1.18, "asymmetry": 0.76, "Vzz_axis": "along c", "isotope": "69Ga", "quadrupole_coupling_size_MHz": 4.87, "highest_NQR_line_MHz": 2.66}, "Si1": {"Vzz_1e21_V_per_m2": 6.67, "asymmetry": 0.17}, "Si2": {"Vzz_1e21_V_per_m2": 1.37, "asymmetry": 0.47}}}, "structure": {"cell": {"a": 9.824, "b": 9.895, "c": 10.721}, "sites": [["Ca", "8l", 0, 0.1923, 0.2488], ["Ca", "8m", 0.3123, 0, 0.3336], ["Ca", "8n", 0.2746, 0.1788, 0], ["Ga", "2a", 0, 0, 0], ["Ga", "2c", 0.5, 0.5, 0], ["Si", "4g", 0, 0.3329, 0], ["Si", "4j", 0.5, 0, 0.1122]], "relaxed_in": "r²SCAN", "starting_structure": "a calculated one from the Alexandria database"}, "ground_state": {"method": "r²SCAN", "program": "dft", "energy_above_hull_meV_per_atom": 77, "magnetic_order": "ferromagnetic", "kind_of_order_is_decided_in_this_method": false}, "notes_on_the_results": {"notes": ["By Löwdin's projections, Ga1's p orbital along the axis of Vzz holds 0.66 electrons, and the two across it 1.03 each on average; Ga2's p orbital along the axis of Vzz holds 1.02 electrons, and the two across it 1.01 each on average. These counts move charge from anions to cations, so they compare only between sites with like neighbours, and to about 0.03 electron. In our tests such counts followed large changes of a gradient, but not always those of about 10%.", "At Ca1, Ca2, Ca3, Si1 and Si2, a coarser mesh of k-points may change the gradient by up to a quarter, or by 0.04 × 10²¹ V/m² where it is small.", "Where the asymmetry is near 1, Vzz's sign and axis say little.", "The remaining notes are on the crystal's structure and ground state.", "The magnetic order is undecided, since a rougher run with opposed spins, which are slight within the atomic spheres, ended near or below parallel spins and wasn't followed up. DFT often gives a metal weak moments that the real one lacks, so this one's may not be real."]}, "run_times": {"this_property": ["r²SCAN single point with electric field gradients, 2 runs (18 atoms, spin-polarised): 54 s (192 k-points) and 87 s (384 k-points) on 16 vCPUs (AMD EPYC).", "r²SCAN single point (18 atoms, 192 k-points, spin-polarised): 75 s on 16 vCPUs (AMD EPYC).", "Together these used 58 vCPU-minutes."]}}